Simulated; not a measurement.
{"formula": "Mg2PdAu4Zn", "space_group": "P4/mmm", "property": "optical response and colour of a metal", "method": {"name": "r²SCAN", "program": "dft", "known_error": "In our tests on 21 metals, its reflectance near 633 nm missed the measured one by 4 percentage points in the median, but by 19 to 28 in copper, TiN and AuAl₂, and in an earlier test by 38 in VN."}, "notes": ["The spectrum is that of independent particles, without local fields or spin–orbit coupling. The free electrons' damping isn't calculated, but taken as 0.1 eV. The transitions between bands are smeared by 0.1 eV, and their lifetimes, which would smooth peaks and dips, are left out.", "A reflectance is a flat surface's at normal incidence, and the colour is that of its mirror reflection in daylight. They and ε are means over polarisations. The film is free-standing and has that mean ε, and the sunlight is AM1.5G. The sphere is far smaller than the wavelength, and a value for a range is a mean over photon energy. The dip is the lowest clear local minimum from 390 to 750 nm, and its place is only rough.", "r²SCAN puts the filled d bands of Au too high, so any transitions from them begin too low, in a true metal by some tenths of an eV.", "The lowest plasmon is taken as the first energy at which ε₁ rises through zero with an ε₂ under 2, or under 5 if that zero is sharp."], "values": {"unscreened_plasma_energy_of_free_electrons_eV": 7.45, "least_unscreened_plasma_energy_over_polarisations_eV": 6.95, "polarisation_of_plasmon_and_onset": "none, as they are those of the mean ε", "lowest_plasmon_eV": null, "interband_onset_eV": null, "reflectance_percent": {"450 nm": 65, "550 nm": 67, "633 nm": 69, "650 nm": 71}, "permittivity_at_633_nm": {"ε1": -11, "ε2": 11}, "dip_in_reflectance": {"wavelength_nm": 500, "reflectance_percent": 61}, "interband_ε2": {"0.5 eV": 77, "0.75 eV": 42, "1 eV": 20, "1.25 eV": 14, "1.5 eV": 11, "2 eV": 11, "3 eV": 7.6, "5 eV": 4.2}, "plasmonic_quality_−ε1/ε2_at_633_nm": 0.98, "colour_CIELAB": {"L*": 85, "a*": 2, "b*": 2, "C*": 3}, "sunlight_absorbed_by_an_opaque_piece_percent": 23, "daylight_through_a_10_nm_film_percent": 32, "width_of_hyperbolic_range_eV": 0.0, "absorption_of_a_small_sphere_in_water_um2_per_um3": {"400 to 700 nm": 20, "700 to 1350 nm": 2.5}, "mean_interband_ε2_from_800_to_2500_nm": 28}, "structure": {"cell": {"a": 4.216, "c": 7.421}, "sites": [["Mg", "1a", 0, 0, 0], ["Mg", "1d", 0.5, 0.5, 0.5], ["Pd", "1b", 0, 0, 0.5], ["Au", "4i", 0, 0.5, 0.2411], ["Zn", "1c", 0.5, 0.5, 0]], "relaxed_in": "r²SCAN", "starting_structure": "a calculated one from the Open Quantum Materials Database"}, "ground_state": {"method": "r²SCAN", "program": "dft", "energy_above_hull_meV_per_atom": 51, "magnetic_order": "none"}, "notes_on_the_results": {"notes": ["The free electrons' plasma energy is 7.45 eV (7.7 across c and 6.9 along c). The mean ε₁ first rises through zero at 7.94 eV, but with an ε₂ of 2.7 that is too damped to count as a plasmon. With such a loss a zero counts only if its width is under a fifth of its energy, and this one's width is more than that energy. The mean ε has no plasmon up to 24 eV.", "The mean ε₂ of the transitions between bands is already over 1 at 0.3 eV, the lowest energy that is looked at, so no onset is given.", "At 633 nm, depending on the polarisation, it reflects 71% across c and 65% along c, a contrast of 7 points by the unrounded values.", "The absorption of a small sphere of it in water has no strong, clear peak between 0.5 and 5 eV, but rises to 94 μm² per μm³ by 5 eV. The sphere's plasmon needs ε₁ near −3.5 and a small ε₂."]}, "run_times": {"this_property": ["r²SCAN single point with independent-particle optics (8 atoms, 400 k-points, 100-point k-mesh for the optics, 111 bands, k·p interpolation between the k-points): 54 s on 4 vCPUs (AMD EPYC)."]}}